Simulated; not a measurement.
{"material": "amorphous Sb₁₂Se₈₈", "family": "infrared chalcogenide glasses", "design": {"base": "Se", "second": "Sb", "second_percent": 12, "third": null, "third_percent": 0, "fourth": null, "fourth_percent": 0}, "nominal_atomic_percent": {"Sb": 12.0, "Se": 88.0}, "method": "One cell of this glass. A learned potential (a NEP) made a melt of about 100 atoms at 1400 K. The DFT code then cooled it on r²SCAN+rVV10's own forces, from 1200 to 300 K at 14 K/ps under 0.3 GPa, at Γ, with large-core PAW datasets, a cutoff of 300 eV, a smearing of 0.15 eV, steps of 10 fs and a loose convergence of the electrons. It then relaxed the atoms and the volume at 0 K, with its usual datasets. One cell's values scatter about the glass's. The load was chosen to bring six trial glasses near their measured densities when a learned potential cooled them. So fast a quench leaves more disorder than a real glass has, and the composition may really crystallise or unmix. The DFT code calculated the cells in r²SCAN+rVV10 at Γ, without spin. A cell counts as relaxed if no force is over 0.15 eV/Å. A learned potential proposes how the ions follow a strain or a field, and directions in which it slides are pinned. That can leave one cell's modulus a fifth too high. The moduli are Voigt's averages, an upper bound. Neighbours are counted within 0.4 Å of the sum of their covalent radii but not across four-membered rings, and their means are over the atoms. The mean bond length averages each kind of bond's median. The formation energy is from the elements' crystals, in the same build and at the same cutoff but on their own k-meshes, with no correction. The electrons' responses are plain r²SCAN's. ε∞ and the Born charges are by perturbation theory, on a shifted 2×2×2 mesh. The spectrum is the DFT code's, of independent electrons on a 2×2×2 mesh, with the empty bands raised by HSE06's shift. Tauc's line is fitted where α is 100,000 to 400,000 per cm. The index is at 1550 nm, from that spectrum alone. The index leaves out the defects' absorption, below the Tauc gap or under 0.25 eV in r²SCAN. From that cut up to the foot of the range of Tauc's fit, or to 0.2 eV above the cut if that is higher, ε₂ is capped by a curve of Tauc's form, (1 − cut/E)², which is scaled to meet the spectrum there, so that ε₂ falls to zero with no step. That shape is a choice. The cut, and the share of ε₂ that the cap keeps, are the whole glass's. A nearly gapless cell's index can be a fifth from the others'. In plain r²SCAN this cell's gap is 1.27 eV at Γ, but 1.20 eV on the spectrum's mesh, so a gap at Γ overstates its band gap.", "check_against_measurements": "None of these values has been checked against measurements.", "atoms_in_the_cell": {"Sb": 12, "Se": 88}, "density_g_per_cm3": 4.471, "youngs_modulus_gpa": null, "mean_coordination": 2.12, "mean_bond_length_angstrom": 2.448, "formation_energy_ev_per_atom": 0.002, "static_dielectric_constant": 9.995, "refractive_index": 2.718, "tauc_gap_ev": 1.689, "bulk_modulus_gpa": null, "shear_modulus_gpa": null, "electronic_dielectric_constant": 7.599, "hse06_gap_between_levels_at_gamma_ev": 1.768, "failures": [], "structure_relaxed_by_dft": {"cubic_cell_side_angstrom": 14.618, "positions_angstrom": {"Sb": [[14.523, 7.54, 13.756], [9.327, 10.706, 7.295], [2.023, 11.874, 4.676], [4.057, 10.682, 11.758], [3.232, 6.235, 11.859], [5.046, 4.754, 1.724], [1.987, 12.999, 8.375], [8.5, 0.983, 2.379], [7.151, 4.339, 8.468], [8.333, 2.515, 11.53], [13.864, 10.342, 6.868], [8.601, 13.894, 9.532]], "Se": [[4.183, 7.085, 2.433], [14.524, 12.954, 6.833], [2.622, 7.545, 9.701], [7.186, 2.2, 5.481], [3.301, 3.339, 3.066], [11.706, 6.966, 2.95], [3.5, 0.563, 6.128], [1.514, 9.021, 6.384], [10.641, 5.19, 8.099], [2.036, 5.022, 4.187], [12.306, 4.21, 13.468], [3.432, 11.462, 6.852], [3.779, 6.493, 4.693], [5.308, 10.673, 9.466], [11.218, 12.722, 4.237], [0.098, 0.592, 2.956], [8.539, 10.813, 3.784], [11.945, 4.704, 2.683], [10.92, 10.212, 9.377], [13.992, 6.575, 9.388], [10.053, 8.606, 5.94], [12.15, 1.879, 13.805], [7.579, 6.894, 0.696], [9.418, 1.736, 9.289], [9.275, 4.949, 11.331], [0.483, 11.299, 9.686], [7.199, 8.894, 3.525], [13.96, 0.032, 10.954], [11.834, 1.361, 4.996], [9.594, 10.724, 0.471], [2.012, 3.827, 14.08], [11.265, 4.889, 5.84], [8.17, 7.399, 6.702], [6.383, 7.53, 11.854], [14.578, 7.256, 5.801], [9.028, 14.466, 0.099], [11.604, 4.54, 11.277], [4.663, 14.358, 10.191], [11.685, 12.336, 10.087], [9.666, 6.595, 14.311], [7.116, 12.659, 3.405], [8.78, 4.698, 2.652], [0.514, 6.421, 1.449], [6.748, 14.266, 11.333], [13.871, 10.142, 4.187], [3.421, 13.268, 11.826], [11.704, 10.577, 3.43], [12.497, 1.452, 2.728], [3.018, 14.253, 4.047], [6.081, 3.407, 10.631], [11.858, 7.132, 8.617], [5.855, 1.005, 2.446], [13.752, 1.7, 9.333], [7.254, 10.876, 10.78], [11.22, 12.387, 6.573], [3.819, 10.345, 3.485], [0.345, 5.627, 7.432], [10.747, 10.067, 13.107], [10.058, 13.184, 11.552], [14.554, 13.059, 2.026], [13.988, 9.795, 0.392], [5.828, 6.584, 8.523], [2.493, 8.039, 13.608], [5.211, 0.094, 0.405], [4.453, 11.677, 1.671], [1.365, 2.391, 8.853], [14.132, 4.355, 1.621], [1.846, 2.269, 6.575], [8.168, 8.69, 10.843], [8.71, 3.112, 0.9], [5.235, 1.957, 13.561], [7.879, 0.119, 6.432], [6.702, 4.7, 3.762], [12.902, 3.192, 5.986], [14.228, 1.108, 13.041], [1.053, 4.815, 12.161], [6.356, 8.614, 5.665], [6.378, 13.143, 5.601], [11.296, 7.909, 0.779], [3.572, 5.817, 8.342], [1.56, 9.948, 11.354], [1.296, 13.255, 0.07], [6.362, 8.471, 14.001], [12.922, 10.956, 13.264], [3.035, 2.04, 12.855], [5.511, 3.039, 6.91], [2.627, 11.334, 0.198], [7.981, 12.347, 14.604]]}}, "notes_on_the_results": {"why_null": "Values of youngs_modulus_gpa, bulk_modulus_gpa and shear_modulus_gpa that aren't known to be sound are left out."}, "run_times": ["melt and quench on a learned NEP in LAMMPS, and an anneal on PET-MAD-S 1.6, of which only 4 hot melts are used here, 6 runs (100 atoms): 1,004 to 1,063 s each on 4 vCPUs (AMD EPYC).", "r²SCAN+rVV10 dynamics in the DFT code, for one of a quench's four stages, 16 runs (100 atoms): 173 to 246 s each on one H100.", "r²SCAN+rVV10 relaxation, 4 runs (100 atoms): 275 to 659 s each on 8 vCPUs (Intel Xeon).", "r²SCAN optical spectrum and HSE06 levels in the DFT code, 4 runs (100 atoms): 208 to 328 s each on 16 vCPUs (AMD EPYC, Intel Xeon).", "r²SCAN+rVV10 elastic constants in the DFT code, with the ions' moves proposed by the learned potential PET-MAD-S 1.6, 4 runs (100 atoms): 147 to 563 s each on 16 vCPUs (AMD EPYC, Intel Xeon).", "r²SCAN response to a field in the DFT code, 4 runs (100 atoms): 20 to 34 s each on one H100.", "r²SCAN+rVV10 force constants in the DFT code, along moves proposed by the learned potential PET-MAD-S 1.6, 4 runs (100 atoms): 104 to 272 s each on 16 vCPUs (AMD EPYC, Intel Xeon)."]}